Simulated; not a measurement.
{"case": "C in place of Si at the interface of TiN(001) on Si(001)", "method": "The results below are calculated by density functional theory, and not measured. Each follows the name of its functional. The learned potential PET-MAD relaxed 182 starting structures. From its lowest and undistorted sites, r²SCAN in our DFT code (PAW, 500 eV, Gaussian smearing of 0.1 eV) relaxed 11 to 0.02 eV/Å on a shifted 3×3 k-mesh, and gave the listed sites' values on 5×5. The slab has a dipole correction. Its two ends are held, at the distance that PET-MAD's relaxation or else the clean cell gave, unless r²SCAN's stress across it was over 0.3 GPa and so reset that. HSE06, also in our DFT code, ran on the whole cell at r²SCAN's structures. Its value is its difference from r²SCAN on 2×2, added to r²SCAN's. Taking that on 2×2 with another shift instead moves the energies and shifts that are given by up to 0.03 eV. For 3 of HSE06's sites our DFT code warned that a state with a gap or unpaired electrons might lie lower, which wasn't pursued. Band edges are the bulk crystal's in the same functional, placed in the cell by the potential at its atoms. For the lower density, only each region's lowest site, and any undistorted rival of a distorted one, were relaxed again by r²SCAN in a wider cell, with spin where they had it and values on 3×3. The meshes leave a change of under about 0.03 eV between the densities unresolved. A site has spin only where a moment is given. Nothing has spin–orbit coupling.", "check_against_measurements": "This method failed its check against measurements: r²SCAN missed 14 segregation and partition energies at silicides and germanides by 0.46 eV (root mean square), against 0.28 eV for guessing zero, though nearly all of those rest on one study each and about half weren't at equilibrium. Its shifts at the lowest site missed 22 measured changes in the effective barrier, mostly at unknown densities of dopant, by 0.26 eV, against 0.29 eV for guessing no change, and had the right sign for only 11 of the 15 that were 0.1 eV or more. No measurement tested the segregation energy from the semiconductor's interior, which site is lowest, the barriers themselves, or any value in HSE06 or at the lower density.", "numerical_checks": "In 24 cases at contacts, r²SCAN single points in VASP came within 0.08 eV of our DFT code's for one segregation energy each and any shift, and a finer k-mesh moved those by up to 0.04 eV. A longer search found no lower site for that energy but for a form of Se in Si that only a dense sheet can take. A slab thinner by a fifth moved four dopants' energies at one contact by up to 0.07 eV from the semiconductor's interior and 0.13 eV from the metal's.", "limits": "This is one ordered interface at 0 K, with one dopant atom in each cell. It has no steps, dislocations, vacancies, clusters or second phases, which can dominate a real sample, and nothing tests whether so much of the dopant would dissolve.", "interface": "Calculated figures here are r²SCAN's, unless another method is named. TiN (rock salt, space group Fm-3m, with a = 4.23 Å before straining) is laid with its (001) face on Si(001), and its [1 0 0] direction along the semiconductor's [3 1 0]. The semiconductor has r²SCAN's own lattice, and the contact is strained to fit it, by +1.7% both along that direction and across it. That leaves it under a mean tension of 7.1 GPa, which a relaxed film lacks. That stress lowers a dopant's energy inside the contact by about 0.22 eV for each 5 Å³ that it adds, and does the opposite for one that shrinks the crystal. This orientation was picked because it fits a small cell, and needn't be the one in which a real film grows. The Si ends in a plane of 5 Si, with 2 bonds between those atoms. The next plane has 8 Ti and 8 N, and the one over it 8 Ti and 8 N. The bonds from the semiconductor to the contact, up to 1.2 times the sum of the covalent radii, are 6 Si–Ti of 2.56 to 2.91 Å and 2 Si–N of 1.84 to 1.86 Å. The slab has 30 Å of the semiconductor under 15 Å of the contact. The contact's far face is held on the strained crystal's sites, and is bare. Hydrogen closes every bond of the semiconductor's far face. The learned potential PET-MAD searched over where the contact begins and how the two lie, and r²SCAN relaxed 2 of its lowest structures. The lowest of those was taken. Short anneals with that potential then found no lower arrangement of the same atoms, and in r²SCAN another is only 0.18 eV higher. The search may have missed a lower structure, and kept only abrupt ones, so any mixing or further reaction of the two crystals is left out. The structure wasn't compared with a measured one.", "definitions": "The segregation energy is that of the cell with C on the lowest site found at the interface, less that with it on the lowest found in one side's interior, both in place of Si. It is negative where the dopant prefers the interface, which reaches from about 4.0 Å under the boundary to 4.3 Å over it. The boundary is the height at which Si, below, meets TiN. The energies in sites count from that lowest site at the interface. Every cell is neutral and has one dopant, so in an interior too the dopants form a sheet. Its carriers can pass to the other side, 1 to 2 nm away, so that reference isn't a bulk crystal's at a set Fermi level. The shift is the doped cell's barrier for electrons less the clean cell's, from the electrostatic potential at the deep atoms of each side, so that it includes any band bending in the first 1 to 2 nm. The barrier for holes changes by as much the other way. A barrier lies between the Fermi level and a band edge of bulk Si, and is negative where the Fermi level is in that band. C was also tried as an interstitial, with DFT only where the potential put that near the lowest. Sites that replace different atoms are compared at the chemical potentials that the crystals Si and TiN set. It wasn't tried in place of Ti or N, where it may lie lower.", "warnings": ["HSE06 had a coarse k-mesh here, on which other contacts' shifts were up to about 0.1 eV off."], "dopant_density_in_1e14_per_cm2": 1.35, "segregation_energy_eV": {"from the interior of Si": {"r2SCAN": -0.9, "HSE06": -0.87}}, "electron_barrier_shift_eV": {"r2SCAN": -0.16, "HSE06": -0.18}, "lowest_site_at_the_interface": {"relaxed_in": "r2SCAN", "place": "the first atomic layer of Si", "sort": "in place of Si", "height_over_the_boundary_A": -1.4, "neighbours": "3 Si at 1.92 to 1.95 Å and 1 Ti at 2.30 Å", "replaces_atom": 115}, "barriers_eV": {"r2SCAN": {"clean": {"for electrons": 0.54, "for holes": 0.24}, "doped": {"for electrons": 0.38, "for holes": 0.4}}, "HSE06": {"clean": {"for electrons": 0.68, "for holes": 0.47}, "doped": {"for electrons": 0.5, "for holes": 0.65}}}, "at_a_lower_density_in_r2SCAN": {"dopant_density_in_1e14_per_cm2": 0.67, "segregation_energy_eV": {"from the interior of Si": -0.87}, "electron_barrier_shift_eV": -0.08, "neighbours_at_the_interface": "3 Si at 1.92 to 1.96 Å and 1 Ti at 2.29 Å"}, "sites": [{"relaxed_in": "r2SCAN", "place": "the interior of Si", "sort": "in place of Si", "height_over_the_boundary_A": -16.0, "neighbours": "4 Si at 2.01 Å", "replaces_atom": 54, "counts_as_the_interface": false, "energy_eV": {"r2SCAN": 0.9, "HSE06": 0.87}}, {"relaxed_in": "r2SCAN", "place": "the seventh atomic layer of Si", "sort": "in place of Si", "height_over_the_boundary_A": -9.2, "neighbours": "4 Si at 2.00 to 2.01 Å", "replaces_atom": 89, "counts_as_the_interface": false, "energy_eV": {"r2SCAN": 0.86}}, {"relaxed_in": "r2SCAN", "place": "the third atomic layer of Si", "sort": "in place of Si", "height_over_the_boundary_A": -3.9, "neighbours": "4 Si at 1.95 to 2.00 Å", "replaces_atom": 113, "counts_as_the_interface": true, "energy_eV": {"r2SCAN": 0.42, "HSE06": 0.38}, "electron_barrier_shift_eV": {"r2SCAN": 0.08, "HSE06": 0.09}}, {"relaxed_in": "r2SCAN", "place": "the second atomic layer of Si", "sort": "in place of Si", "height_over_the_boundary_A": -2.6, "neighbours": "4 Si at 1.94 to 1.99 Å", "replaces_atom": 119, "counts_as_the_interface": true, "energy_eV": {"r2SCAN": 0.22}, "electron_barrier_shift_eV": {"r2SCAN": 0.02}}, {"relaxed_in": "r2SCAN", "place": "the first atomic layer of Si", "sort": "in place of Si", "height_over_the_boundary_A": -1.4, "neighbours": "3 Si at 1.92 to 1.95 Å and 1 Ti at 2.30 Å", "replaces_atom": 115, "counts_as_the_interface": true, "energy_eV": {"r2SCAN": 0.0, "HSE06": 0.0}, "electron_barrier_shift_eV": {"r2SCAN": -0.16, "HSE06": -0.18}}, {"relaxed_in": "r2SCAN", "place": "the first atomic layer of Si", "sort": "in place of Si", "height_over_the_boundary_A": -1.3, "neighbours": "3 Si at 1.91 to 1.94 Å and 1 Ti at 2.32 Å", "replaces_atom": 120, "moved_off_that_site_A": 0.6, "counts_as_the_interface": true, "energy_eV": {"r2SCAN": 0.16}, "electron_barrier_shift_eV": {"r2SCAN": -0.1}}], "change_in_an_electrons_potential_energy": {"about": "In r²SCAN, with the dopant on that lowest site: the median over the other atoms in slices of 4 Å, against the deep atoms of Si.", "height_over_the_boundary_A": [-30, -26, -21, -18, -15, -11, -6, -2, 2, 6, 11, 15], "eV": [0.0, 0.0, 0.0, 0.0, 0.0, 0.0, -0.01, 0.0, 0.15, 0.16, 0.16, 0.16]}, "structures": {"about": "Cartesian positions in Å, both relaxed in r²SCAN. The doped one has the lowest site at the interface, and began from PET-MAD's relaxed structure. Atoms count from 1.", "cell": [[3.8496, 7.6993, 0.0], [-7.6993, 3.8496, 0.0], [0.0, 0.0, 61.0836]], "boundary_z": 38.74, "held_atoms": [1, 2, 9, 10, 17, 18, 25, 26, 33, 34, 41, 42, 43, 44, 45, 46, 47, 48, 49, 50, 180, 181, 182, 183, 190, 191, 192, 193, 200, 201, 202, 203, 210, 211, 212, 213, 220, 221, 222, 223, 230, 231, 232, 233, 240, 241, 242, 243, 250, 251, 252, 253], "clean": ["Si 1.914 4.133 7.873", "Si -3.861 3.785 9.159", "Si -3.861 5.714 10.517", "Si -1.936 1.902 11.876", "Si -1.936 3.827 13.236", "Si -3.861 11.524 14.596", "Si -0.011 1.899 15.957", "Si -1.936 9.599 17.317", "Si 1.914 7.982 7.873", "Si -3.861 7.634 9.159", "Si -3.861 9.564 10.517", "Si -1.936 5.752 11.876", "Si -1.936 7.677 13.236", "Si -0.011 3.824 14.596", "Si -0.011 5.749 15.957", "Si -5.786 5.750 17.317", "Si -1.936 4.133 7.873", "Si -3.861 11.484 9.159", "Si -0.011 1.864 10.517", "Si -1.936 9.601 11.876", "Si -5.786 3.827 13.236", "Si -0.011 7.674 14.596", "Si -0.011 9.599 15.957", "Si 1.914 5.750 17.317", "Si -1.936 7.982 7.873", "Si -0.011 3.785 9.159", "Si -0.011 5.714 10.518", "Si -5.786 5.752 11.876", "Si 1.914 3.827 13.236", "Si -3.861 3.824 14.596", "Si -3.861 5.749 15.957", "Si -1.936 1.900 17.317", "Si -5.786 4.133 7.873", "Si -0.011 7.634 9.159", "Si -0.011 9.563 10.517", "Si 1.914 5.752 11.876", "Si 1.914 7.677 13.236", "Si -3.861 7.674 14.596", "Si -3.861 9.599 15.957", "Si -1.936 5.750 17.317", "H 1.915 5.606 7.671", "H -5.786 7.416 6.500", "H -1.936 1.756 7.670", "H 1.914 7.415 6.500", "H -1.935 3.566 6.500", "H -1.937 5.606 7.671", "H -1.935 9.455 7.669", "H -1.936 7.415 6.500", "H -5.785 5.606 7.670", "H -5.785 3.566 6.500", "Si -5.786 3.825 18.677", "Si -0.011 7.674 20.039", "Si -0.011 9.599 21.399", "Si 1.915 5.751 22.760", "Si 1.915 7.676 24.121", "Si -3.861 7.675 25.482", "Si -3.862 9.599 26.844", "Si -1.931 5.741 28.196", "Si -1.934 7.659 29.558", "Si -0.016 3.816 30.934", "Si 1.914 3.825 18.678", "Si -3.861 3.825 20.038", "Si -3.861 5.749 21.398", "Si -1.936 1.901 22.760", "Si -1.936 3.825 24.122", "Si -3.859 11.525 25.483", "Si -0.005 1.902 26.842", "Si -1.939 9.595 28.207", "Si -5.783 3.824 29.566", "Si -0.009 7.675 30.918", "Si 1.913 7.675 18.677", "Si -3.861 7.674 20.038", "Si -3.861 9.600 21.397", "Si -1.937 5.749 22.760", "Si -1.938 7.676 24.118", "Si -0.008 3.824 25.478", "Si -0.011 5.751 26.834", "Si -5.781 5.755 28.209", "Si 1.908 3.840 29.565", "Si -3.853 3.817 30.923", "Si -1.936 3.825 18.677", "Si 3.838 7.675 20.037", "Si -0.012 1.901 21.398", "Si -1.937 9.600 22.758", "Si -5.787 3.825 24.118", "Si -0.014 7.677 25.477", "Si -0.017 9.600 26.839", "Si 1.908 5.758 28.200", "Si 1.912 7.689 29.554", "Si -3.861 7.680 30.913", "Si -1.936 7.675 18.678", "Si -0.011 3.826 20.038", "Si -0.011 5.750 21.400", "Si -5.786 5.750 22.758", "Si -5.783 7.674 24.118", "Si -3.864 3.826 25.480", "Si -3.860 5.749 26.842", "Si -1.937 1.904 28.191", "Si -1.932 3.818 29.560", "Si 3.833 7.691 30.916", "Si -0.006 5.750 32.273", "Si -5.789 5.695 33.697", "Si -5.741 7.621 35.017", "Si -3.733 3.901 36.482", "Si -2.963 5.871 37.786", "Si -0.008 9.591 32.292", "Si 1.953 5.672 33.599", "Si 1.962 7.546 34.968", "Si -3.819 7.685 36.459", "Si -4.519 9.461 37.886", "Si -3.897 5.752 32.265", "Si -1.945 1.863 33.666", "Si -1.974 3.901 34.882", "Si 3.793 7.596 36.510", "Si -0.721 1.951 37.392", "Si -3.832 9.616 32.261", "Si -1.969 5.829 33.581", "Si -1.963 7.769 34.954", "Si -0.063 3.838 36.191", "Si -0.361 5.757 37.490", "Si -0.013 1.894 32.314", "Si -1.927 9.694 33.662", "Si -5.761 3.837 35.187", "Si -0.009 7.681 36.215", "Si -3.103 1.850 37.394", "Ti -3.265 11.116 39.940", "N -3.273 6.156 39.576", "Ti -4.254 9.092 41.889", "N -4.216 4.264 41.935", "Ti -5.172 7.151 44.004", "N -1.339 10.040 44.079", "Ti -2.174 8.205 39.939", "N -2.282 3.321 39.925", "Ti -3.243 6.187 41.915", "N 0.590 9.084 41.991", "Ti -4.233 4.269 44.041", "N -0.373 7.150 44.073", "Ti 0.635 9.079 39.910", "N 0.604 4.201 39.901", "Ti -0.355 7.158 41.972", "N -0.377 2.329 41.990", "Ti -1.345 5.231 44.060", "N 2.508 8.107 44.085", "Ti 1.414 6.198 39.751", "N -6.136 5.215 39.842", "Ti 0.592 4.277 41.978", "N -3.269 11.005 41.937", "Ti -0.367 2.331 44.083", "N -4.231 9.076 44.028", "Ti -5.302 7.080 39.928", "N -1.349 10.057 39.869", "Ti -6.168 5.240 41.971", "N -2.304 8.118 41.919", "Ti -3.266 10.995 44.045", "N -3.260 6.191 44.039", "Ti -4.230 4.161 39.938", "N -0.396 7.240 39.908", "Ti -1.325 10.029 41.971", "N -1.330 5.224 41.949", "Ti -2.305 8.112 44.018", "N -2.299 3.304 44.088", "Ti -1.272 5.145 39.907", "N 2.490 8.087 39.914", "Ti -2.272 3.283 42.001", "N 1.547 6.181 41.914", "Ti 0.589 9.085 44.088", "N 0.589 4.263 44.076", "Ti -0.381 2.341 39.912", "N -4.165 9.104 39.673", "Ti 2.481 8.090 41.983", "N -5.184 7.148 41.913", "Ti 1.546 6.180 44.089", "N -6.149 5.225 44.077", "Ti -6.142 5.226 46.181", "N -2.302 8.113 46.146", "Ti -3.265 11.001 48.260", "N -3.265 6.190 48.271", "Ti -4.226 9.077 50.367", "N -4.226 4.264 50.373", "Ti -5.188 7.151 52.482", "N -1.338 10.038 52.482", "Ti -6.150 5.226 54.584", "N -2.300 8.113 54.584", "Ti -1.346 10.042 46.184", "N -1.339 5.227 46.161", "Ti -2.299 8.114 48.263", "N -2.303 3.304 48.284", "Ti -3.263 6.188 50.359", "N 0.586 9.075 50.373", "Ti -4.225 4.263 52.482", "N -0.376 7.151 52.482", "Ti -1.338 10.038 54.584", "N -1.338 5.226 54.584", "Ti -2.306 3.307 46.174", "N 1.550 6.188 46.165", "Ti 0.587 9.073 48.261", "N 0.589 4.264 48.280", "Ti -0.374 7.151 50.381", "N -0.375 2.339 50.373", "Ti -1.338 5.226 52.482", "N 2.512 8.113 52.482", "Ti -2.300 3.301 54.584", "N 1.549 6.188 54.584", "Ti 2.517 8.108 46.173", "N -5.186 7.152 46.142", "Ti 1.548 6.187 48.251", "N -6.147 5.226 48.279", "Ti 0.587 4.264 50.379", "N -3.262 11.000 50.373", "Ti -0.376 2.339 52.482", "N -4.225 9.076 52.482", "Ti 2.512 8.113 54.584", "N -5.188 7.151 54.584", "Ti -4.223 9.068 46.177", "N -4.225 4.265 46.152", "Ti -5.189 7.150 48.266", "N -1.340 10.038 48.279", "Ti -6.152 5.225 50.368", "N -2.301 8.113 50.373", "Ti -3.263 11.000 52.482", "N -3.263 6.188 52.482", "Ti -4.225 9.076 54.584", "N -4.225 4.264 54.584", "Ti -3.266 6.192 46.184", "N 0.586 9.075 46.175", "Ti -4.225 4.263 48.262", "N -0.379 7.150 48.282", "Ti -1.337 10.037 50.367", "N -1.339 5.226 50.372", "Ti -2.300 8.113 52.482", "N -2.300 3.301 52.482", "Ti -3.263 6.188 54.584", "N 0.587 9.076 54.584", "Ti -0.383 7.153 46.168", "N -0.375 2.338 46.175", "Ti -1.338 5.227 48.262", "N 2.513 8.112 48.284", "Ti -2.300 3.300 50.382", "N 1.549 6.188 50.369", "Ti 0.587 9.076 52.482", "N 0.587 4.263 52.482", "Ti -0.376 7.151 54.584", "N -0.376 2.339 54.584", "Ti 0.592 4.261 46.172", "N -3.265 10.998 46.151", "Ti -0.376 2.342 48.261", "N -4.224 9.073 48.274", "Ti 2.510 8.113 50.382", "N -5.187 7.150 50.374", "Ti 1.549 6.188 52.482", "N -6.150 5.226 52.482", "Ti 0.587 4.264 54.584", "N -3.263 11.000 54.584"], "doped": ["Si 1.914 4.133 8.084", "Si -3.861 3.785 9.369", "Si -3.857 5.715 10.729", "Si -1.931 1.907 12.088", "Si -1.928 3.833 13.449", "Si -3.852 11.533 14.810", "Si 0.001 1.910 16.171", "Si -1.923 9.613 17.533", "Si 1.914 7.982 8.083", "Si -3.861 7.634 9.369", "Si -3.857 9.564 10.729", "Si -1.931 5.757 12.089", "Si -1.928 7.683 13.449", "Si -0.002 3.834 14.810", "Si 0.001 5.759 16.171", "Si -5.773 5.763 17.533", "Si -1.936 4.133 8.084", "Si -3.861 11.484 9.369", "Si -0.007 1.866 10.729", "Si -1.931 9.606 12.088", "Si -5.778 3.833 13.449", "Si -0.002 7.683 14.810", "Si 0.001 9.609 16.171", "Si 1.927 5.763 17.533", "Si -1.936 7.982 8.083", "Si -0.011 3.785 9.369", "Si -0.007 5.715 10.729", "Si -5.781 5.757 12.088", "Si 1.921 3.833 13.449", "Si -3.852 3.834 14.810", "Si -3.849 5.760 16.171", "Si -1.923 1.914 17.533", "Si -5.786 4.133 8.084", "Si -0.011 7.634 9.369", "Si -0.007 9.565 10.728", "Si 1.919 5.757 12.088", "Si 1.921 7.683 13.449", "Si -3.852 7.683 14.810", "Si -3.849 9.609 16.171", "Si -1.923 5.763 17.533", "H 1.915 5.606 7.881", "H -5.786 7.416 6.711", "H -1.936 1.756 7.880", "H 1.914 7.415 6.710", "H -1.935 3.566 6.711", "H -1.937 5.606 7.881", "H -1.935 9.455 7.879", "H -1.936 7.415 6.710", "H -5.785 5.606 7.881", "H -5.785 3.566 6.711", "Si -5.770 3.840 18.894", "Si 0.006 7.692 20.256", "Si 0.009 9.618 21.617", "Si 1.936 5.773 22.978", "Si 1.939 7.699 24.340", "Si -3.838 7.701 25.706", "Si -3.835 9.629 27.067", "Si -1.902 5.771 28.415", "Si -1.904 7.690 29.775", "Si 0.028 3.853 31.157", "Si 1.929 3.840 18.894", "Si -3.844 3.842 20.255", "Si -3.840 5.768 21.616", "Si -1.915 1.923 22.978", "Si -1.912 3.848 24.340", "Si -3.834 11.551 25.702", "Si 0.023 1.930 27.060", "Si -1.907 9.627 28.427", "Si -5.759 3.852 29.794", "Si 0.013 7.720 31.142", "Si 1.929 7.689 18.894", "Si -3.844 7.692 20.255", "Si -3.841 9.619 21.615", "Si -1.916 5.772 22.979", "Si -1.915 7.699 24.341", "Si 0.017 3.852 25.697", "Si 0.019 5.778 27.055", "Si -5.757 5.782 28.434", "Si 1.946 3.870 29.788", "Si -3.817 3.863 31.137", "Si -1.920 3.840 18.894", "Si 3.855 7.693 20.255", "Si 0.009 1.920 21.616", "Si -1.916 9.621 22.977", "Si -5.763 3.848 24.336", "Si 0.013 7.703 25.698", "Si 0.014 9.629 27.060", "Si 1.936 5.791 28.426", "Si 1.938 7.725 29.781", "Si -3.820 7.713 31.139", "Si -1.920 7.689 18.894", "Si 0.006 3.844 20.256", "Si 0.009 5.769 21.618", "Si -5.764 5.772 22.976", "Si -5.759 7.698 24.338", "Si -3.839 3.852 25.699", "Si -3.836 5.773 27.065", "Si -1.905 1.936 28.412", "Si -1.893 3.851 29.782", "Si 3.855 7.707 31.149", "Si 0.044 5.795 32.497", "Si -5.727 5.726 33.904", "Si -5.781 7.596 35.288", "Si -3.660 3.905 36.666", "Si -2.935 5.921 37.877", "Si -0.010 9.650 32.506", "Si 1.963 5.679 33.876", "Si 2.025 7.615 35.157", "Si -3.786 7.781 36.602", "Si -4.497 9.609 37.971", "Si -3.832 5.789 32.494", "Si -1.924 1.903 33.828", "Si -1.919 3.921 35.060", "Si 3.749 8.014 36.786", "C -0.705 2.014 37.439", "Si -3.823 9.631 32.512", "Si -1.895 5.886 33.818", "Si -1.880 7.843 35.179", "Si -0.133 3.589 36.504", "Si -0.335 5.706 37.574", "Si 0.035 1.922 32.523", "Si -1.923 9.772 33.909", "Si -5.755 3.925 35.457", "Si 0.096 7.729 36.448", "Si -2.651 1.919 37.545", "Ti -3.243 11.089 39.934", "N -3.271 6.159 39.651", "Ti -4.276 9.092 41.888", "N -4.229 4.254 41.932", "Ti -5.183 7.140 44.003", "N -1.345 10.031 44.080", "Ti -2.191 8.193 39.958", "N -2.282 3.328 39.919", "Ti -3.259 6.172 41.916", "N 0.586 9.075 41.994", "Ti -4.239 4.260 44.031", "N -0.382 7.142 44.075", "Ti 0.582 9.058 39.937", "N 0.583 4.166 39.891", "Ti -0.361 7.136 41.986", "N -0.388 2.311 41.946", "Ti -1.351 5.220 44.067", "N 2.504 8.101 44.078", "Ti 1.407 6.208 39.803", "N -6.156 5.212 39.801", "Ti 0.573 4.234 41.962", "N -3.279 10.995 41.945", "Ti -0.375 2.320 44.090", "N -4.239 9.066 44.032", "Ti -5.330 7.069 39.930", "N -1.345 10.038 39.839", "Ti -6.192 5.227 41.948", "N -2.315 8.111 41.931", "Ti -3.266 10.984 44.041", "N -3.269 6.181 44.042", "Ti -4.239 4.158 39.933", "N -0.414 7.225 39.925", "Ti -1.340 10.034 41.976", "N -1.339 5.210 41.964", "Ti -2.315 8.102 44.019", "N -2.303 3.292 44.077", "Ti -1.273 5.125 39.938", "N 2.488 8.081 39.914", "Ti -2.277 3.261 41.982", "N 1.534 6.168 41.924", "Ti 0.581 9.080 44.091", "N 0.579 4.248 44.070", "Ti -0.441 2.272 39.706", "N -4.202 9.093 39.725", "Ti 2.487 8.094 41.973", "N -5.197 7.135 41.911", "Ti 1.541 6.173 44.083", "N -6.160 5.217 44.065", "Ti -6.149 5.220 46.180", "N -2.309 8.105 46.148", "Ti -3.268 10.995 48.259", "N -3.269 6.186 48.270", "Ti -4.228 9.074 50.365", "N -4.228 4.261 50.373", "Ti -5.188 7.151 52.482", "N -1.338 10.038 52.482", "Ti -6.150 5.226 54.584", "N -2.300 8.113 54.584", "Ti -1.351 10.036 46.182", "N -1.345 5.219 46.161", "Ti -2.303 8.110 48.263", "N -2.307 3.298 48.283", "Ti -3.265 6.184 50.359", "N 0.584 9.073 50.372", "Ti -4.225 4.263 52.482", "N -0.376 7.151 52.482", "Ti -1.338 10.038 54.584", "N -1.338 5.226 54.584", "Ti -2.310 3.301 46.171", "N 1.544 6.181 46.163", "Ti 0.582 9.068 48.256", "N 0.585 4.259 48.279", "Ti -0.377 7.148 50.381", "N -0.377 2.337 50.369", "Ti -1.338 5.226 52.482", "N 2.512 8.113 52.482", "Ti -2.300 3.301 54.584", "N 1.549 6.188 54.584", "Ti 2.513 8.100 46.171", "N -5.193 7.144 46.139", "Ti 1.544 6.183 48.250", "N -6.151 5.222 48.278", "Ti 0.584 4.261 50.379", "N -3.264 10.998 50.373", "Ti -0.376 2.339 52.482", "N -4.225 9.076 52.482", "Ti 2.512 8.113 54.584", "N -5.188 7.151 54.584", "Ti -4.229 9.061 46.180", "N -4.231 4.258 46.149", "Ti -5.192 7.146 48.264", "N -1.345 10.033 48.278", "Ti -6.154 5.223 50.367", "N -2.303 8.110 50.372", "Ti -3.263 11.000 52.482", "N -3.263 6.188 52.482", "Ti -4.225 9.076 54.584", "N -4.225 4.264 54.584", "Ti -3.277 6.184 46.183", "N 0.579 9.068 46.171", "Ti -4.229 4.257 48.261", "N -0.383 7.145 48.282", "Ti -1.338 10.036 50.366", "N -1.341 5.224 50.371", "Ti -2.300 8.113 52.482", "N -2.300 3.301 52.482", "Ti -3.263 6.188 54.584", "N 0.587 9.076 54.584", "Ti -0.389 7.145 46.166", "N -0.381 2.331 46.170", "Ti -1.343 5.223 48.258", "N 2.510 8.107 48.283", "Ti -2.302 3.298 50.383", "N 1.547 6.186 50.368", "Ti 0.587 9.076 52.482", "N 0.587 4.263 52.482", "Ti -0.376 7.151 54.584", "N -0.376 2.339 54.584", "Ti 0.589 4.254 46.168", "N -3.270 10.992 46.148", "Ti -0.380 2.336 48.252", "N -4.228 9.068 48.274", "Ti 2.508 8.111 50.383", "N -5.190 7.148 50.374", "Ti 1.549 6.188 52.482", "N -6.150 5.226 52.482", "Ti 0.587 4.264 54.584", "N -3.263 11.000 54.584"]}, "run_times": ["r²SCAN relaxation in our DFT code, 13 runs (253 to 254 atoms): 621 to 1,253 s each on 16 vCPUs (AMD EPYC).", "search of the dopant's sites with the learned potential PET-MAD (253 atoms): 1,223 s on 16 vCPUs (AMD EPYC).", "r²SCAN single point in our DFT code, 9 runs (2 to 253 atoms): 3 to 210 s each on 16 vCPUs (AMD EPYC).", "r²SCAN single point in our DFT code, 13 runs (253 to 506 atoms): 420 to 1,309 s each on 32 vCPUs (AMD EPYC).", "HSE06 single point in our DFT code, 8 runs (253 atoms): 312 to 357 s each on 32 vCPUs (AMD EPYC).", "r²SCAN relaxation in our DFT code, 3 runs (506 atoms): 919 to 1,171 s each on 32 vCPUs (AMD EPYC).", "run in our DFT code that needed a larger machine (506 atoms): 1,067 s on 32 vCPUs (AMD EPYC).", "run in our DFT code that needed a larger machine (506 atoms): 1,163 s on 60 vCPUs (Intel Xeon).", "r²SCAN single point in our DFT code (506 atoms): 663 s on 60 vCPUs (Intel Xeon).", "r²SCAN band edges of a bulk crystal in our DFT code, 2 runs (2 atoms): 5 s each on 16 vCPUs (AMD EPYC).", "HSE06 band edges of a bulk crystal in our DFT code (2 atoms): 7 s on 16 vCPUs (AMD EPYC)."]}